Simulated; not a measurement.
{"formula": "La2NiPt3Al4", "space_group": "P-4m2", "property": "Bader charges", "method": {"name": "r²SCAN, with Bader's analysis of the density", "program": "our DFT code", "known_error": "In our tests on over 100 crystals, our DFT code's and VASP's mean charges of an element differed by 0.01 e in the median, and by about 0.3 e at most, in perchlorates, where our DFT code's match a calculation with all the electrons."}, "notes": ["Sites are numbered by element in the order of the structure's list, and are given only where an element's atoms differ by 0.05 e or more.", "A Bader charge is not an oxidation state: in a salt it's usually smaller, and in an alloy it also counts how the atoms share the space.", "Our own script averages the atoms' charges, and gives any maximum of the density on a bond between two like atoms of a non-metal or metalloid to those atoms.", "Electrons between the atoms, as in an electride, count as an atom's unless the density has a maximum there.", "The values leave out spin–orbit coupling."], "values": {"mean_charges_e": {"La": 1.6, "Ni": -1.13, "Pt": -2.97, "Al": 1.71}, "charges_of_unlike_sites_e": {"Pt1": -2.5, "Pt2": -3.21, "Al1": 1.75, "Al2": 1.76, "Al3": 1.67}, "mean_basin_volumes_Å3": {"La": 21.1, "Ni": 19.6, "Pt": 32.6, "Al": 7.9}}, "structure": {"cell": {"a": 4.345, "c": 10.127}, "sites": [["La", "2g", 0, 0.5, 0.2444], ["Ni", "1a", 0, 0, 0], ["Pt", "1b", 0.5, 0.5, 0], ["Pt", "2g", 0, 0.5, 0.6334], ["Al", "1c", 0.5, 0.5, 0.5], ["Al", "1d", 0, 0, 0.5], ["Al", "2g", 0, 0.5, 0.8824]], "relaxed_in": "r²SCAN", "starting_structure": "a calculated one from the Alexandria database"}, "ground_state": {"method": "r²SCAN", "program": "our DFT code", "energy_above_hull_meV_per_atom": 45, "magnetic_order": "none"}, "run_times": {"this_property": ["Our DFT code, r²SCAN single point with Bader charges (10 atoms, 486 k-points): 63 s on 4 vCPUs (AMD EPYC)."]}}